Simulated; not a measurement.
{"formula": "SrAu4Sn", "space_group": "C2/m", "property": "plasma frequency and Fermi velocity", "method": {"name": "r²SCAN", "program": "The DFT code and BoltzTraP2 26.3.1", "known_error": "In our tests on 28 metals, its plasma frequencies missed the measured ones by 13% in the median and were mostly too high, most of all in the magnets Fe and FeSn, at 1.7 and 2.6 times the measured."}, "notes": ["BoltzTraP2 interpolated the bands from 4505 irreducible k-points. The sums over the Fermi surface are at 300 K, without spin–orbit coupling. The plasma frequency is Drude's, unscreened. All electrons are taken to have one mean free path λ, which isn't calculated. Correlations that make electrons heavier are left out."], "structure": {"cell": {"a": 10.696, "b": 7.837, "c": 6.885, "beta": 106.78}, "sites": [["Sr", "4i", 0.1619, 0, 0.7641], ["Au", "4g", 0, 0.25, 0], ["Au", "4i", 0.1519, 0, 0.2552], ["Au", "8j", 0.1212, 0.3093, 0.4269], ["Sn", "4i", 0.4023, 0, 0.2214]], "relaxed_in": "r²SCAN", "starting_structure": "a calculated one from the Alexandria database"}, "values": {"plasma_frequency_eV": 3.76, "rms_fermi_velocity_1e5_m_per_s": 5.71, "resistivity_times_mean_free_path_1e-16_ohm_m2": 21.2, "lowest_plasma_frequency_eV": 3.69, "highest_plasma_frequency_eV": 3.83, "resistivity_times_mean_free_path_along_best_axis_1e-16_ohm_m2": 20.4, "resistivity_times_mean_free_path_along_worst_axis_1e-16_ohm_m2": 22.2}, "ground_state": {"method": "r²SCAN", "program": "dft", "energy_above_hull_meV_per_atom": 60, "magnetic_order": "none"}, "notes_on_the_results": {"notes": ["The plasma frequency is 3.83 eV along b, 3.76 at 19° from the normal to the bc plane and 3.69 at 19° from c, with a root mean square of 3.76. On their own k-mesh, these sums have 0.38 states per eV and atom at the Fermi level.", "The resistivity times λ is 20.4 × 10⁻¹⁶ Ω m² along b, 21.1 at 18° from c and 22.2 at 18° from the normal to the bc plane, with a harmonic mean of 21.2."]}, "run_times": {"this_property": ["r²SCAN single point with band energies, 14 runs (12 atoms, 180 k-points): from 11 s (bands at 88 k-points) to 83 s (bands at 901 k-points) on 16 vCPUs, summing to 10 min.", "BoltzTraP2, band interpolation and Boltzmann transport, 4 runs (12 atoms): from 3 s (4 bands, 88 irreducible k-points) to 13 s (5 bands, 1,581 irreducible k-points) on 4 vCPUs (AMD EPYC), summing to 27 s.", "BoltzTraP2, band interpolation and Boltzmann transport (12 atoms, 5 bands, 4,505 irreducible k-points): 49 s on 32 vCPUs (Intel Xeon).", "Together these used 3.1 vCPU-hours."]}}